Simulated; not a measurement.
{"formula": "Ag4Mo5O17", "space_group": "P-1", "property": "spin–orbit splittings at the band edges", "method": {"name": "r²SCAN with spin–orbit coupling", "program": "dft", "known_error": "In our tests on 11 semiconductors with no atom heavier than tellurium, r²SCAN's split-off energies were typically 5% under the measured ones (in Carrier and Wei, arXiv:cond-mat/0403409), while its gaps are usually too narrow, and its spin splittings have had only one test against measurement (Sakano et al., arXiv:1205.3005)."}, "notes": ["The bands, and so the gap, were made self-consistent with spin–orbit coupling, with no atom moved.", "The crystal has an inversion, which with time reversal keeps every level twofold, so no band's spins are split.", "Coordinates of k are in the reciprocal axes of the conventional cell.", "The remaining notes are on the crystal's structure and ground state.", "r²SCAN puts Cu's and Ag's filled d levels too high, so such a compound's gap is typically 0.8 to 1.5 eV too narrow, and can close."], "values": {"r²SCAN_gap_without_the_coupling_eV": 1.77, "r²SCAN_gap_with_the_coupling_eV": 1.74, "valence_top_at": "near k = (0.04, 0.08, 0.33)", "conduction_bottom_at": "Γ", "valence_spin_splitting_meV": 0, "valence_spin_splitting_coefficient_α_eV_Å": 0, "conduction_spin_splitting_meV": 0, "conduction_spin_splitting_coefficient_α_eV_Å": 0}, "structure": {"cell": {"a": 7.255, "b": 9.674, "c": 11.415, "alpha": 108.03, "beta": 92.97, "gamma": 106.81}, "sites": [["Ag", "2i", 0.0476, 0.2896, 0.0809], ["Ag", "2i", 0.1741, 0.8949, 0.2727], ["Ag", "2i", 0.2127, 0.7707, 0.5325], ["Ag", "2i", 0.3086, 0.4786, 0.4068], ["Mo", "2i", 0.157, 0.4499, 0.6818], ["Mo", "2i", 0.268, 0.0459, 0.8509], ["Mo", "2i", 0.3635, 0.1861, 0.6208], ["Mo", "2i", 0.375, 0.628, 0.0265], ["Mo", "2i", 0.4913, 0.2128, 0.1908], ["O", "2i", 0.0359, 0.4893, 0.2644], ["O", "2i", 0.0641, 0.0921, 0.8942], ["O", "2i", 0.0982, 0.3956, 0.5172], ["O", "2i", 0.1128, 0.267, 0.7028], ["O", "2i", 0.1684, 0.6733, 0.0642], ["O", "2i", 0.2284, 0.8623, 0.8626], ["O", "2i", 0.2305, 0.0077, 0.679], ["O", "2i", 0.2301, 0.1006, 0.4738], ["O", "2i", 0.28, 0.2565, 0.2192], ["O", "2i", 0.331, 0.4428, 0.0318], ["O", "2i", 0.3392, 0.5891, 0.8501], ["O", "2i", 0.3383, 0.6624, 0.6649], ["O", "2i", 0.4105, 0.8418, 0.3975], ["O", "2i", 0.4314, 0.3921, 0.646], ["O", "2i", 0.439, 0.0264, 0.1986], ["O", "2i", 0.4493, 0.1665, 0.0079], ["O", "2i", 0.4458, 0.2482, 0.8285]], "relaxed_in": "r²SCAN", "starting_structure": "a guess, made by putting other elements into another crystal's structure, and relaxing or resizing it with learned potentials"}, "ground_state": {"method": "r²SCAN", "program": "dft", "energy_above_hull_meV_per_atom": 0, "magnetic_order": "none"}, "notes_on_the_results": {"notes": ["Without the coupling, neither edge is a threefold level that lies clear of the other bands, so no split-off energy is given."]}, "run_times": {"this_property": ["r²SCAN+SOC single point with band energies (52 atoms, 18 k-points, with a search for the band edges over many further k-points): 76 s on 16 vCPUs (AMD EPYC)."]}}